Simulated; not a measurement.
{"formula": "Sc4Co7Ge6", "space_group": "Im-3m", "property": "surface energy and work function", "of": {"face": "(1 1 0)", "terminations": ["Sc2CoGe2, with 2 Co at 1.38 Å beneath it as cut", "2 Co, with 2 Ge at 0.36 Å beneath it as cut"]}, "method": {"name": "r²SCAN on a slab", "program": "dft", "known_error": "In our r²SCAN tests on four faces of Fe and Ni, work functions were 0.25 to 1.0 eV too low, and Fe's mean surface energy matched measurement; other magnets' are untested."}, "notes": ["Those differ slightly, which adds to the error of any difference between the runs, and can by itself fail a check.", "The surface stress is rough: in our test on one face of a metal, it went from 0.8 to 1.9 N/m with the mesh and the thickness.", "The moments are sizes, for each element's outermost atoms, however deep those lie. Each is within a sphere whose radius is about 0.4 of its atom's shortest bond, so a change in that bond at the face changes the value by that alone.", "The cut breaks 13.9 Co–Ge (2.42 to 2.46 Å), 13.9 Sc–Co (2.76 Å), 13.9 Sc–Ge (2.80 to 2.81 Å) and 4.6 Co–Co (2.76 Å) bonds per nm², for the two new faces together.", "The slab's two sides differ, so its energy and stress are their means, and any pair of numbers is in the order of the terminations.", "The slab is bare and stoichiometric. A learned potential (PET-OMat) chose its cut and starting positions, from which r²SCAN relaxed it, with its middle held. A reconstruction may have been missed, and no other thickness was tried.", "The remaining notes are on the crystal's structure and ground state.", "r²SCAN can give a metal moments that are too large, or that the real one lacks, and can choose the wrong order."], "caution": "Some of these results are doubtful; see the notes after them.", "structure": {"cell": {"a": 7.806}, "sites": [["Sc", "8c", 0.25, 0.25, 0.25], ["Co", "2a", 0, 0, 0], ["Co", "12d", 0.25, 0, 0.5], ["Ge", "12e", 0.3155, 0, 0]], "relaxed_in": "r²SCAN", "starting_structure": "a calculated one from the Materials Project", "slab": {"atoms": 68, "thickness_A": 11.0, "surface_cell": {"a": 7.82, "b": 11.03, "gamma": 90.0}}}, "values": {"mean_surface_energy_J_per_m2": 1.86, "work_function_eV": [3.64, 4.42], "mean_tensile_surface_stress_averaged_over_directions_N_per_m": 0.9, "outer_atoms_move_out_from_slab_middle_A": [{"Sc": -0.12, "Co": -0.25, "Ge": 0.0}, {"Co": -0.09}], "moment_within_spheres_of_topmost_atoms_μB": [{"Co": 0.96}, {"Co": 1.61}], "their_moment_within_spheres_in_the_crystal_μB": [{"Co": 0.0}, {"Co": 0.82}]}, "ground_state": {"method": "r²SCAN", "program": "dft", "energy_above_hull_meV_per_atom": 0, "magnetic_order": "antiferromagnetic"}, "notes_on_the_results": {"notes": ["The final run leaves forces of up to 0.26 eV/Å, so the slab isn't fully relaxed.", "The slab was started in the crystal's magnetic order, and no other was tried, but the spins of some Co atoms near a face turned over.", "Another cut of this face gives 1.94 J/m², as the mean of its two sides.", "The remaining notes are on the crystal's structure and ground state.", "A non-collinear magnetic order, of which none was calculated, is likely to be lower.", "In its magnetic order, a distortion strains the crystal by up to 0.2%, which is averaged out in the structure that is given."]}, "run_times": {"this_property": ["The learned potential PET-OMat, first guess at the structure, which DFT may not use (34 atoms): 13 s on 4 vCPUs (AMD EPYC).", "The learned potential PET-OMat, screening and relaxations of candidate slabs, 2 runs (at most 96 atoms): 50 s (2 faces) and 50 s (1 face) on 16 vCPUs (AMD EPYC).", "r²SCAN relaxation in a fixed cell (68 atoms, 20 k-points, spin-polarised, cell with vacuum, 4 steps): 2.8 min on one H100 GPU.", "r²SCAN relaxation in a fixed cell (68 atoms, 25 k-points, spin-polarised, cell with vacuum, 5 steps): 2.6 h on 32 vCPUs (AMD EPYC).", "r²SCAN single point, 2 runs (spin-polarised): 2.4 min (34 atoms, 441 k-points) and 11 min (68 atoms, 35 k-points, cell with vacuum) on 16 vCPUs (Intel Xeon).", "r²SCAN single point (34 atoms, 420 k-points, spin-polarised): 9 s on one H100 GPU.", "r²SCAN relaxation in a fixed cell, 2 runs (68 atoms, spin-polarised, cell with vacuum): 12 min (25 k-points, 7 steps) and 30 min (20 k-points, 11 steps) on 16 vCPUs (AMD EPYC).", "r²SCAN single point, 2 runs (68 atoms, spin-polarised, cell with vacuum): 11 min (49 k-points) and 14 min (35 k-points) on 16 vCPUs (AMD EPYC).", "r²SCAN relaxation in a fixed cell, with its SCF unconverged (68 atoms, 25 k-points, spin-polarised, cell with vacuum): 54 min on 16 vCPUs (AMD EPYC).", "r²SCAN single point (68 atoms, 49 k-points, spin-polarised, cell with vacuum): 1.9 min on one H100 GPU.", "Together these used 119 vCPU-hours and 4.9 min of an H100.", "These runs were for 4 cuts of its faces together."]}}